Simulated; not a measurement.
{"formula": "Ba3In2WO9", "space_group": "P-3m1", "property": "relaxed structure and formation energy", "method": {"name": "r²SCAN", "program": "dft", "known_error": "On oxides and halides in our tests, it missed measured formation enthalpies by 0.07 eV per atom and volumes by 1% on average. Its competing phases and elements may have used any of our builds. Put on one zero, their energies agreed within 0.13 meV per atom in nine of ten, but about one magnetic run in fifty ended in another state."}, "notes": ["A learned potential took the relaxation's first steps, and DFT finished it. No distortion of lower symmetry was looked for, except any that an order of spins or orbitals brings, so the crystal may be unstable against one.", "The values with spin–orbit coupling rest on a further run, with no atom moved. All the others leave it out.", "The hull is built from a list of measured and predicted phases of these elements, in the same method. Most of those were relaxed by a learned potential and then loosely by DFT, which in a few left the potential's cell as it was.", "In our tests the cohesive energies of 22 transition metals missed by 0.4 eV per atom on average, and a compound carries its elements' errors in proportion.", "A label such as Ba1 counts that element's sites, in the structure's order.", "The formation energy is relative to bcc Ba, tetragonal In, bcc W and O₂ molecules.", "The relaxed crystal is itself among the listed phases, one from the Materials Project.", "The gap in r²SCAN is typically 20 to 30% too narrow, by our tests."], "structure": {"cell": {"a": 5.891, "c": 7.215}, "sites": [["Ba", "1a", 0, 0, 0], ["Ba", "2d", "1/3", "2/3", 0.3129], ["In", "2d", "1/3", "2/3", 0.8325], ["W", "1b", 0, 0, 0.5], ["O", "3e", 0.5, 0, 0], ["O", "6i", 0.1552, 0.8448, 0.6522]], "relaxed_in": "r²SCAN", "before_relaxation": {"source": "a calculated one from the Materials Project", "space_group": "P-3m1", "cell": {"a": 5.974, "c": 7.332}, "sites": [["Ba", "1a", 0, 0, 0], ["Ba", "2d", "1/3", "2/3", 0.3115], ["In", "2d", "1/3", "2/3", 0.8332], ["W", "1b", 0, 0, 0.5], ["O", "3e", 0.5, 0, 0], ["O", "6i", 0.156, 0.844, 0.6527]]}}, "values": {"formation_energy_eV_per_atom": -2.608, "energy_above_hull_meV_per_atom": 8, "cohesive_energy_eV_per_atom": 5.57, "band_gap_eV": 2.85, "gap_is_direct": false, "least_direct_gap_eV": 2.88, "density_g_per_cm3": 7.42, "volume_Å3_per_atom": 14.46, "magnetic_order": "none", "formation_energy_with_spin_orbit_eV_per_atom": -2.603, "band_gap_with_spin_orbit_eV": 2.76, "least_direct_gap_with_spin_orbit_eV": 2.76, "dimensions_of_bonding": 3, "is_polar": false, "nearest_neighbours_Å": {"W–O": 1.93, "In–O": 2.09, "Ba–O": 2.83}, "neighbours": {"Ba1": "12 O (6 at 2.95 and 6 at 2.97 Å) [BaO₁₂ cuboctahedron]", "Ba2": "12 O (3 at 2.83, 6 at 2.96 and 3 at 3.05 Å) [BaO₁₂ cuboctahedron]", "In": "6 O (3 at 2.09 and 3 at 2.23 Å) [InO₆ octahedron]", "W": "6 O at 1.93 Å [WO₆ octahedron]", "O1": "2 In at 2.09 Å (180° apart) and 4 Ba (2 at 2.83 and 2 at 2.95 Å)", "O2": "1 W at 1.93 Å, 1 In at 2.23 Å (W–O–In 179°) and 4 Ba (2 at 2.96, 1 at 2.97 and 1 at 3.05 Å)"}, "shortest_distances_of_other_pairs_Å": {"Ba–In": 3.47, "Ba–W": 3.61}, "lowest_mixture_of_other_formulas": [{"formula": "Ba2WO5", "space_group": "Pnma", "share_of_atoms": 0.533, "formation_energy_eV_per_atom": -2.951, "structure_is_from": "the Materials Project"}, {"formula": "BaIn2O4", "space_group": "P2_1/m", "share_of_atoms": 0.467, "formation_energy_eV_per_atom": -2.17, "structure_is_from": "OQMD"}], "energy_above_that_mixture_meV_per_atom": -21}, "notes_on_the_results": {"notes": ["Through its 12 O, Ba1 shares faces with 6 Ba, 6 In and 2 W, and corners with 12 Ba. Through its 12 O, Ba2 shares faces with 6 Ba, 5 In and 3 W, and corners with 12 Ba. Through its 6 O, In shares faces with 8 Ba, and corners with 3 In (In–O–In 180°) and 3 W. Through its 6 O, W shares faces with 8 Ba, and corners with 6 In.", "The crystal lies 8 meV per atom above another structure of this formula, one from the Materials Project in space group Immm. That structure has a formation energy of −2.616 eV per atom and 14.5 Å³ per atom, and is listed with 30 atoms in its primitive cell. On its own mesh of k-points, that structure's gap is 2.9 eV in r²SCAN.", "No moments survive from a start with parallel spins.", "The band gap is indirect, from Γ to L. The least direct gap lies at Γ."]}, "run_times": {"relaxation_and_ground_state": ["The learned potential PET-MAD, first guess at the structure, which DFT may not use (15 atoms): 18 s on 4 vCPUs (AMD EPYC).", "r²SCAN single point, 3 runs (15 atoms): from 5 s (36 k-points) to 16 s (240 k-points) on 4 vCPUs (AMD EPYC), summing to 36 s.", "r²SCAN relaxation (15 atoms, 4×4×4 k-mesh, 5 steps): 14 s on 4 vCPUs (AMD EPYC).", "r²SCAN single point with band energies, 2 runs (15 atoms, 4×4×4 k-mesh): 12 s (bands at 39 k-points) and 13 s (bands at 31 k-points) on 4 vCPUs (AMD EPYC).", "r²SCAN+SOC single point with band energies (15 atoms, 36 k-points, bands at 8 k-points): 7 s on 16 vCPUs (AMD EPYC).", "Together these used 8.1 vCPU-minutes."]}}